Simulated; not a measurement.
{"formula": "Pm2Be2GeO7", "space_group": "P-42_1m", "property": "refractive index and optical absorption", "method": {"name": "r²SCAN by independent particles, moved to HSE06's gap, without excitons, local fields, phonons or spin–orbit coupling", "program": "our DFT code", "known_error": "We have no test with 4f electrons held in the core, and in our tests on 54 other crystals with direct gaps over 1.2 eV, it missed the refractive index measured below the gap by 3% on average."}, "notes": ["The 4f electrons of Pm are held in the core, so every transition from or to them is missing, and the real crystal can absorb light below these onsets.", "The onsets share the error of HSE06's gap. In our tests on 19 crystals other than halides to which it gave over 6 eV, HSE06 missed the measured gap, mostly an edge of absorption, by 0.65 eV on average, and was usually too narrow.", "The remaining notes are on the crystal's structure and ground state.", "Pm is calculated as trivalent, with its 4f electrons held in the core, so their moment and levels are left out. Its PAW file is pslibrary's, regenerated with an added f projector that was set by agreement with VASP.", "The gap in r²SCAN is usually too narrow, but the 4f levels that are left out, above all Pr's and Tb's, can really lie inside a wide gap, and make the real one narrower still."], "values": {"refractive_index_at_long_wavelengths": 1.85, "electronic_permittivity": 3.42, "refractive_index_at_589_nm": 1.87, "refractive_index_at_589_nm_by_polarisation": {"across c": 1.88, "along c": 1.85}, "birefringence_at_long_wavelengths": 0.032, "birefringence_at_589_nm": 0.034, "abbe_number": 54, "onset_of_direct_absorption_at_1_per_μm_eV": 6.35, "onset_above_band_gap_eV": 0.07, "onset_of_direct_absorption_at_10_per_μm_eV": 6.94, "direct_absorption_at_589_nm_per_μm": 0, "efficiency_of_an_ideal_solar_cell_0.5_μm_thick_by_direct_absorption_percent": 0.0}, "structure": {"cell": {"a": 7.54, "c": 4.871}, "sites": [["Pm", "4e", 0.1591, 0.6591, 0.4956], ["Be", "4e", 0.3662, 0.8662, 0.0421], ["Ge", "2a", 0, 0, 0], ["O", "2c", 0, 0.5, 0.8266], ["O", "4e", 0.3581, 0.8581, 0.7186], ["O", "8f", 0.0783, 0.1727, 0.7934]], "relaxed_in": "r²SCAN", "starting_structure": "a guess, made by putting other elements into another crystal's structure, and relaxing or resizing it with learned potentials"}, "ground_state": {"method": "r²SCAN", "program": "our DFT code", "energy_above_hull_meV_per_atom": 0, "magnetic_order_without_4f_moments": "none"}, "notes_on_the_results": {"notes": ["Every transition is moved up by 1.07 eV, which makes the least direct gap 6.29 eV, as in HSE06. That is also its band gap, to within 0.02 eV.", "The transition across r²SCAN's least direct gap, at Γ, is forbidden or nearly so: its Kane energy 2|p|²/m is under 0.01 eV. The first transition at that point whose mean Kane energy is 1 eV or more lies 0.06 eV higher.", "Some polarisation reaches 1 per μm at 6.34 eV, and at 6.58 eV all of them do, a spread of 0.24 eV. By axis, it is first reached at 6.34 eV across c and 6.58 eV along c.", "Up to 13 eV, the mean ε₂, smoothed by 0.1 eV, has peaks of 2.7 at 7.7 eV and 5.9 at 10.1 eV."]}, "run_times": {"this_property": ["Our DFT code, HSE06 single point with band energies (24 atoms, 36 k-points, bands at 5 k-points): 82 s on 16 vCPUs (AMD EPYC).", "Our DFT code, r²SCAN single point with independent-particle optics (24 atoms, 72 k-points, 36-point k-mesh for the optics, 166 bands, k·p interpolation between the k-points): 2.0 min on 4 vCPUs (Intel Xeon).", "Our DFT code, r²SCAN single point with independent-particle optics (24 atoms, 72 k-points, 1 k-point for the optics, 62 empty bands): 65 s on 4 vCPUs (Intel Xeon).", "Together these used 34 vCPU-minutes."]}}